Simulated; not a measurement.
{"material": "amorphous SiO₂/largely crystalline HfO₂ with an oxide layer of 75% Ba and 25% Ti", "family": "dipole layers between amorphous silica and largely crystalline hafnia", "design": {"dopant": "Ba", "codopant": "Ti", "share": 25}, "added_cations_1e14_per_cm2": {"Ba": 5.44, "Ti": 1.81}, "method": "Learned potentials made this structure. NEP89 quenched the two films, and PET-MAD relaxed them, and then, with every mass set to 25 u, melted the middle of the stack at 5000 K, held it at 3200 K for 4.5 ps, cooled it to 1400 K in 9 ps and then to 100 K, and relaxed it. r²SCAN at 500 eV (PAW, Γ point, dipole correction) then relaxed it for up to 12 steps, towards 0.12 eV/Å. Atoms tagged 0 stayed where the potentials put them, and those tagged 2 moved as one body. The undoped stacks' and crystalline oxides' values were calculated beforehand in the DFT code, with the same PAW files. A threshold shift is the vacuum step of a blank, which is the same stack with a layer of HfO₂, less this stack's.", "check_against_measurements": "This method missed its check: for six elements, differences between mean shifts were 0.32 V off, where 0.25 was allowed and predicting no change gives 0.44. That supports a large change's direction, and not its size. The other quantities are unchecked. No measured shift was compared for Ba. Measured with Ti alone, in other stacks: about +0.25 V for 1 nm of its oxide (Maeng et al., Applied Physics Letters 96, 082905, 2010).", "limits": "There is no silicon channel, gate metal or fixed charge, and the layer was put at the interface by hand. The potentials have no explicit long-range electrostatics. PET-MAD's energies favour large dipoles more than r²SCAN's do, so it probably exaggerates differences between layers. The slab's free faces can set its gap. The melt's height is fixed by an assumed volume for each oxide, which the added thickness mostly repeats.", "note": "This is one small glass. Its step scatters from glass to glass by 0.6 to 1.2 V, depending on the layer, so only the mean of many is a prediction. A state's shares are as the DFT code divides it among the atoms, and another division would give other shares.", "zero_of_the_shifts": "The blank only adds HfO₂ to HfO₂, which should shift nothing, yet its vacuum step lies 0.26 ± 0.05 V from that of the stack with no layer, for an unknown cause. So the zero of these shifts is unsure by about that much, and those from the blank were mostly more negative than the measured ones.", "threshold_shift_of_all_cells_V": {"mean": -1.033, "standard_error": 0.081, "cells": 127, "mean_from_the_stack_with_no_layer": -0.768}, "r2SCAN": {"vacuum_step_hafnia_less_silica_eV": -1.714, "slab_gap_eV": 3.746, "highest_filled_state_shares": {"Si": 0.01, "O": 0.94, "Hf": 0.02, "Ba": 0.01, "Ti": 0.01}, "lowest_empty_state_shares": {"Si": 0.0, "O": 0.4, "Hf": 0.6, "Ba": 0.0, "Ti": 0.0}, "threshold_shift_V": -0.591, "largest_force_left_eV_per_angstrom": 0.078, "dopants": {"Ba": {"effective_coordination_number": 5.58, "oxygen_bond_angstrom": 2.701, "share_of_its_oxygens_on_Si": 0.61, "share_of_its_oxygens_on_Hf": 0.39}, "Ti": {"effective_coordination_number": 4.59, "oxygen_bond_angstrom": 1.897, "share_of_its_oxygens_on_Si": 0.33, "share_of_its_oxygens_on_Hf": 0.44}}, "Si_O_Si_bridges": 43, "oxygens_on_one_Si": 11, "O_O_bonds": 0}, "structure_from_the_learned_potentials": {"cell_angstrom": [10.5, 10.5, 30.0], "elements": "Si O Si Si Si O O Si O O Si O O O O O Si O Si O O O O Si O Si Si O O O O Si O O O Si Si Si O O O Si Si Si Si O Si O O O O O O Si O O Si O O O O O O O O O Si O O Si O O Hf Hf O O O O Hf O Hf O O O O O O O Hf O O O O Hf Hf O O O Hf Hf O O Hf Hf O O O Hf O O O O O O O Hf Hf O Hf O O O O O O O O Hf O Hf O Hf Hf O O Hf O Hf O Hf O Hf Hf O O O Ba O Ba Ba O Ba O O Ti O O O Ba Ti O Ba", "tags": "000101000001100001110101011000110100001110110110101011000011010011101011212221211122111211212222122122212211221122212211112211121211211221221111111111111111111111", "positions_angstrom": [[4.517, 4.554, 6.452], [3.075, 4.313, 7.146], [4.161, 9.939, 6.469], [7.028, 8.867, 12.668], [8.043, 7.101, 6.535], [4.238, 0.843, 10.506], [4.951, 3.144, 5.796], [3.866, 0.668, 8.95], [1.1, 3.578, 8.812], [8.564, 9.489, 8.901], [5.426, 1.963, 6.813], [10.176, 0.072, 10.786], [0.421, 9.266, 12.924], [9.339, 2.092, 8.54], [1.422, 2.11, 6.705], [8.844, 5.83, 5.938], [1.598, 0.598, 7.286], [5.78, 9.91, 12.798], [3.383, 1.604, 11.699], [7.867, 9.584, 11.436], [9.036, 8.365, 6.597], [6.542, 3.675, 12.566], [6.899, 2.22, 7.378], [3.741, 10.052, 16.605], [2.257, 0.732, 8.764], [5.234, 6.703, 11.305], [9.141, 9.371, 10.436], [7.51, 6.721, 8.033], [4.508, 1.939, 8.167], [8.569, 0.456, 6.644], [4.714, 5.572, 12.333], [0.204, 7.785, 12.286], [5.689, 4.797, 7.559], [1.798, 1.548, 11.496], [2.621, 10.382, 6.25], [6.006, 6.187, 8.331], [9.541, 4.578, 6.654], [8.461, 1.982, 7.159], [4.092, 7.791, 10.971], [5.811, 6.063, 9.932], [9.81, 7.93, 10.878], [9.264, 9.726, 7.433], [4.993, 3.977, 12.736], [2.857, 8.366, 11.847], [1.624, 3.633, 7.259], [4.711, 10.093, 15.231], [0.88, 0.201, 11.98], [5.227, 0.574, 5.998], [6.5, 7.421, 12.056], [0.638, 4.596, 6.395], [10.074, 6.801, 13.348], [5.017, 7.252, 7.61], [2.169, 9.692, 11.298], [4.418, 10.036, 13.649], [9.304, 4.631, 8.288], [4.519, 5.859, 5.461], [5.155, 7.275, 5.984], [0.322, 10.137, 7.478], [7.719, 8.713, 14.064], [3.716, 0.854, 13.114], [6.736, 7.377, 5.6], [1.727, 7.213, 11.977], [4.384, 8.617, 5.563], [4.37, 9.854, 8.109], [2.072, 2.752, 14.299], [9.599, 3.551, 10.696], [3.118, 3.625, 15.138], [8.979, 3.137, 6.137], [3.498, 8.678, 13.37], [10.008, 3.449, 9.172], [4.542, 3.859, 14.321], [2.199, 10.453, 16.265], [3.674, 2.917, 23.019], [2.083, 4.788, 20.553], [8.918, 1.506, 22.533], [3.677, 1.544, 24.493], [1.927, 4.035, 22.716], [3.57, 8.622, 20.901], [0.176, 2.92, 23.014], [7.243, 3.232, 20.952], [5.397, 9.722, 20.52], [2.558, 5.166, 15.36], [5.423, 1.506, 22.533], [3.672, 6.804, 24.464], [10.14, 1.157, 15.991], [0.146, 9.153, 20.747], [7.204, 8.576, 20.949], [1.93, 9.291, 22.705], [5.389, 4.312, 20.52], [3.926, 0.58, 20.234], [7.175, 4.365, 24.537], [1.753, 1.085, 19.035], [3.672, 4.362, 24.539], [0.178, 8.174, 22.985], [5.423, 5.512, 24.102], [8.923, 4.032, 22.722], [9.325, 0.795, 18.982], [3.681, 9.6, 24.523], [8.928, 0.25, 24.11], [0.127, 7.647, 18.733], [5.423, 4.032, 22.727], [0.177, 4.365, 24.532], [7.178, 8.171, 22.989], [3.569, 2.205, 18.614], [0.174, 6.804, 24.457], [5.42, 6.759, 22.511], [1.588, 6.561, 19.721], [8.827, 4.674, 20.527], [5.432, 9.289, 22.708], [1.927, 6.764, 22.506], [3.786, 8.476, 16.984], [5.446, 3.031, 18.975], [7.172, 1.546, 24.494], [0.179, 9.602, 24.523], [0.177, 1.546, 24.484], [8.76, 9.944, 20.377], [3.679, 8.172, 22.986], [7.172, 6.805, 24.465], [7.528, 2.102, 18.884], [4.011, 5.762, 20.22], [9.234, 6.387, 19.535], [4.367, 0.61, 17.634], [8.919, 6.761, 22.507], [7.182, 9.601, 24.528], [0.124, 1.119, 13.194], [6.915, 0.453, 20.009], [1.936, 8.923, 18.86], [1.926, 5.512, 24.095], [8.63, 8.71, 18.827], [7.172, 2.918, 23.02], [0.204, 4.021, 20.97], [7.243, 7.215, 19.066], [8.925, 5.512, 24.098], [3.589, 3.276, 20.912], [6.887, 5.652, 20.26], [5.43, 0.25, 24.112], [1.931, 1.508, 22.531], [0.598, 0.341, 17.477], [8.927, 9.289, 22.706], [1.93, 0.25, 24.109], [5.416, 8.276, 19.101], [2.124, 10.11, 20.461], [3.452, 7.402, 18.93], [0.527, 6.28, 17.265], [9.41, 3.344, 14.096], [3.369, 5.999, 17.61], [8.526, 5.341, 12.051], [3.988, 3.098, 11.817], [4.98, 6.512, 15.699], [1.272, 7.826, 15.239], [8.728, 3.701, 18.846], [8.321, 1.806, 12.148], [7.048, 6.58, 17.256], [3.368, 3.106, 16.681], [0.271, 2.337, 14.633], [7.384, 1.926, 17.026], [2.146, 3.856, 18.804], [10.432, 9.012, 17.143], [7.878, 10.038, 16.25], [1.762, 4.812, 17.135], [0.617, 3.651, 16.382], [8.679, 4.439, 16.41]]}, "structure_after_r2SCAN": {"cell_angstrom": [10.5, 10.5, 30.0], "elements": "Si O Si Si Si O O Si O O Si O O O O O Si O Si O O O O Si O Si Si O O O O Si O O O Si Si Si O O O Si Si Si Si O Si O O O O O O Si O O Si O O O O O O O O O Si O O Si O O Hf Hf O O O O Hf O Hf O O O O O O O Hf O O O O Hf Hf O O O Hf Hf O O Hf Hf O O O Hf O O O O O O O Hf Hf O Hf O O O O O O O O Hf O Hf O Hf Hf O O Hf O Hf O Hf O Hf Hf O O O Ba O Ba Ba O Ba O O Ti O O O Ba Ti O Ba", "tags": "000101000001100001110101011000110100001110110110101011000011010011101011212221211122111211212222122122212211221122212211112211121211211221221111111111111111111111", "positions_angstrom": [[4.517, 4.554, 6.452], [3.075, 4.313, 7.146], [4.161, 9.939, 6.469], [7.032, 8.858, 12.657], [8.043, 7.101, 6.535], [4.242, 0.852, 10.5], [4.951, 3.144, 5.796], [3.866, 0.668, 8.95], [1.1, 3.578, 8.812], [8.564, 9.489, 8.901], [5.426, 1.963, 6.813], [10.177, 0.09, 10.697], [0.401, 9.286, 12.836], [9.339, 2.092, 8.54], [1.422, 2.11, 6.705], [8.844, 5.83, 5.938], [1.598, 0.598, 7.286], [5.831, 9.962, 12.794], [3.364, 1.649, 11.657], [7.913, 9.554, 11.451], [9.036, 8.365, 6.597], [6.488, 3.756, 12.514], [6.899, 2.22, 7.378], [3.606, 10.13, 16.484], [2.257, 0.732, 8.764], [5.201, 6.737, 11.264], [9.162, 9.367, 10.413], [7.51, 6.721, 8.033], [4.508, 1.939, 8.167], [8.569, 0.456, 6.644], [4.637, 5.632, 12.296], [0.219, 7.792, 12.207], [5.689, 4.797, 7.559], [1.786, 1.578, 11.446], [2.621, 10.382, 6.25], [6.006, 6.187, 8.331], [9.541, 4.578, 6.654], [8.461, 1.982, 7.159], [4.089, 7.837, 10.881], [5.806, 6.051, 9.926], [9.852, 7.924, 10.789], [9.264, 9.726, 7.433], [4.934, 4.031, 12.668], [2.865, 8.409, 11.778], [1.624, 3.633, 7.259], [4.664, 10.167, 15.179], [0.854, 0.233, 11.896], [5.227, 0.574, 5.998], [6.462, 7.447, 12.017], [0.638, 4.596, 6.395], [10.072, 6.818, 13.263], [5.017, 7.252, 7.61], [2.168, 9.732, 11.246], [4.432, 10.094, 13.587], [9.304, 4.631, 8.288], [4.519, 5.859, 5.461], [5.155, 7.275, 5.984], [0.322, 10.137, 7.478], [7.676, 8.623, 14.062], [3.742, 0.923, 13.07], [6.736, 7.377, 5.6], [1.753, 7.245, 11.932], [4.384, 8.617, 5.563], [4.37, 9.854, 8.109], [1.979, 2.791, 14.127], [9.593, 3.548, 10.689], [2.999, 3.653, 15.002], [8.979, 3.137, 6.137], [3.532, 8.729, 13.29], [10.008, 3.449, 9.172], [4.456, 3.884, 14.239], [2.08, 10.553, 16.103], [3.469, 3.023, 22.804], [1.88, 4.886, 20.353], [8.712, 1.612, 22.318], [3.471, 1.651, 24.278], [1.722, 4.141, 22.501], [3.377, 8.7, 20.688], [-0.03, 3.026, 22.799], [7.041, 3.324, 20.743], [5.2, 9.809, 20.295], [2.438, 5.194, 15.193], [5.218, 1.612, 22.318], [3.467, 6.911, 24.249], [9.985, 1.242, 15.827], [-0.064, 9.218, 20.539], [7.003, 8.679, 20.737], [1.724, 9.398, 22.49], [5.197, 4.41, 20.323], [3.715, 0.672, 20.114], [6.97, 4.472, 24.322], [1.557, 1.176, 18.874], [3.466, 4.469, 24.324], [-0.027, 8.281, 22.77], [5.218, 5.619, 23.888], [8.718, 4.138, 22.507], [9.129, 0.866, 18.751], [3.475, 9.707, 24.308], [8.722, 0.356, 23.896], [-0.075, 7.715, 18.517], [5.217, 4.139, 22.512], [-0.028, 4.471, 24.316], [6.972, 8.278, 22.774], [3.372, 2.286, 18.496], [-0.031, 6.911, 24.242], [5.215, 6.866, 22.296], [1.387, 6.646, 19.513], [8.626, 4.755, 20.313], [5.227, 9.396, 22.493], [1.722, 6.871, 22.292], [3.6, 8.54, 16.816], [5.262, 3.137, 18.779], [6.967, 1.653, 24.279], [-0.026, 9.709, 24.308], [-0.029, 1.652, 24.269], [8.556, 10.026, 20.138], [3.474, 8.278, 22.771], [6.967, 6.911, 24.25], [7.31, 2.209, 18.656], [3.805, 5.85, 20.026], [9.032, 6.466, 19.326], [4.197, 0.646, 17.574], [8.714, 6.867, 22.292], [6.976, 9.708, 24.313], [0.045, 1.141, 13.078], [6.714, 0.532, 19.752], [1.735, 9.016, 18.655], [1.721, 5.619, 23.88], [8.426, 8.785, 18.597], [6.967, 3.025, 22.805], [0.001, 4.104, 20.766], [7.048, 7.29, 18.863], [8.719, 5.619, 23.882], [3.392, 3.36, 20.694], [6.691, 5.746, 20.074], [5.224, 0.357, 23.897], [1.725, 1.615, 22.316], [0.447, 0.418, 17.293], [8.722, 9.396, 22.49], [1.725, 0.357, 23.894], [5.228, 8.344, 18.899], [1.923, 10.183, 20.27], [3.259, 7.484, 18.731], [0.339, 6.347, 17.061], [9.317, 3.406, 13.901], [3.186, 6.067, 17.423], [8.514, 5.368, 11.981], [3.957, 3.153, 11.72], [4.821, 6.559, 15.51], [1.22, 7.923, 15.124], [8.536, 3.789, 18.637], [8.225, 1.817, 12.024], [6.854, 6.624, 17.073], [3.202, 3.128, 16.545], [0.168, 2.4, 14.472], [7.198, 2.059, 16.801], [1.941, 3.936, 18.622], [10.264, 9.099, 16.948], [7.738, 10.108, 16.138], [1.594, 4.89, 16.953], [0.478, 3.715, 16.181], [8.53, 4.518, 16.185]]}, "run_times": ["melt and quench of 2 cells with the learned potential PET-MAD, 64 runs (162 atoms): 2,388 to 5,431 s each on 4 vCPUs (AMD EPYC, Intel Xeon).", "r²SCAN relaxation, 127 runs (162 atoms): 102 to 823 s each on 16 vCPUs (AMD EPYC, Intel Xeon).", "HSE06 single point, 4 runs (162 atoms): 502 to 1,070 s each on 16 vCPUs (AMD EPYC, Intel Xeon)."]}